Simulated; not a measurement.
{"formula": "BeGeSb2", "space_group": "I-42d", "property": "refractive index and optical absorption", "method": {"name": "r²SCAN+rVV10 by independent particles, moved to HSE06's gap, without excitons, local fields, phonons or spin–orbit coupling", "program": "dft", "known_error": "In our tests on 54 crystals with direct gaps over 1.2 eV, it missed the refractive index measured below the gap by 3% on average, while Abbe numbers were about a quarter too high, and absorption near the edge was often only half the measured."}, "notes": ["If p, d or f levels of Sb form a band edge, spin–orbit coupling mixes them, which can brighten a weak or forbidden transition, though not one that parity forbids.", "The remaining notes are on the crystal's structure and ground state.", "With spin–orbit coupling a gap in r²SCAN+rVV10 is usually too narrow, so it needn't be nearer the real one than the gap without."], "caution": "Some of these results are doubtful; see the notes after them.", "structure": {"cell": {"a": 5.845, "c": 11.744}, "sites": [["Be", "4a", 0, 0, 0], ["Ge", "4b", 0, 0, 0.5], ["Sb", "8d", 0.22, 0.25, 0.125]], "relaxed_in": "r²SCAN+rVV10", "starting_structure": "a calculated one from the Alexandria database"}, "values": {"refractive_index_at_long_wavelengths": 3.64, "electronic_permittivity": 13.2, "refractive_index_at_589_nm": 4.57, "refractive_index_at_589_nm_by_polarisation": {"across c": 4.72, "along c": 4.27}, "birefringence_at_long_wavelengths": 0.077, "birefringence_at_589_nm": 0.444, "abbe_number": null, "onset_of_direct_absorption_at_1_per_μm_eV": 1.7, "onset_above_band_gap_eV": 1.19, "onset_of_direct_absorption_at_10_per_μm_eV": 1.9, "direct_absorption_at_589_nm_per_μm": 27, "efficiency_of_an_ideal_solar_cell_0.5_μm_thick_by_direct_absorption_percent": 4.8}, "ground_state": {"method": "r²SCAN+rVV10", "program": "dft", "energy_above_hull_meV_per_atom": 15, "magnetic_order": "none"}, "notes_on_the_results": {"notes": ["Every transition is moved up by 0.35 eV, which makes the least direct gap 0.92 eV, as in HSE06. The band gap in HSE06 is 0.51 eV, and without phonons nothing is absorbed between the two.", "The transition across r²SCAN+rVV10's least direct gap, at Γ, is forbidden or nearly so: its Kane energy 2|p|²/m is under 0.01 eV. The first transition at that point whose mean Kane energy is 1 eV or more lies 0.75 eV higher.", "Direct absorption that is under 1 per μm, but can still matter in a thick piece, begins at the least direct gap of 0.92 eV.", "The polarisations' onsets lie close together: their spread, from where one reaches 1 per μm to where all do, is 0.01 eV.", "Up to 8 eV, the mean ε₂, smoothed, has peaks of 14 at 2.4 eV and 22 at 4.0 eV.", "Light of 589 nm lies above the direct gap, so the index there is the real part of a complex one, which we haven't tested and which can change fast with the wavelength. The mean index doesn't rise from 656 nm to 486, where it is 5.17 and 3.80, so it has no Abbe number.", "Sunlight (AM1.5G) offers 66.5 mA/cm² above the band gap of 0.51 eV, of which a film 500 nm thick on a mirror, with no reflection at its front, absorbs 23.1 by direct transitions. With only the radiative loss of a perfect absorber with that gap, a film's efficiency would be 4.8%. With so indirect a gap a real film also absorbs with a phonon's help, as silicon does, and could be far more efficient.", "Spin–orbit coupling, which is left out, narrows the least direct gap by 0.21 eV, and may move the onsets by as much. A solar cell's efficiency could be far from this one.", "The onsets share the error of HSE06's gap. In our tests on 27 semiconductors to which it gave under 1 eV, HSE06 missed the measured gap by 0.2 eV on average.", "The remaining notes are on the crystal's structure and ground state.", "In r²SCAN+rVV10, a gap as narrow as this crystal's is often half the real one, or less."]}, "run_times": {"this_property": ["HSE06 single point with band energies, 2 runs (8 atoms, 75 k-points): 16 s (bands at 2 k-points) and 23 s (bands at 3 k-points) on 16 vCPUs (AMD EPYC).", "r²SCAN+rVV10 single point with independent-particle optics, 2 runs (8 atoms, 144 k-points): 22 s (1 k-point for the optics, 13 empty bands) and 2.7 min (38 empty bands) on 4 vCPUs (AMD EPYC).", "Together these used 23 vCPU-minutes."]}}